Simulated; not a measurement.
{"fragment": "AlCl4", "formula": "AlCl4", "face": "Al₃Ti(110)", "about": "Part of a network of reactions for the thermal atomic layer deposition of Al3Ti on itself. The slab was cut from the crystal at rev-vdW-DF2's lattice (a = 3.833, c = 8.610 Å), and is 8.1 Å thick, with its lowest 57% of atoms held and Al outermost. In rev-vdW-DF2 it had the lowest surface energy of 23 endings of 9 low-index faces that aren't polar, each in its smallest cell, at chemical potentials midway between those of the film's equilibria with its two neighbouring solids. In rev-vdW-DF2's tests of this slab with Cl, CO and an adatom, a finer k-mesh than the energies' moved an energy of adsorption by up to 0.03 eV (1.9%), a wider cell (where the site was the same) by 0.007 eV (0.5%), and more held layers by 0.07 eV (4.5%), where the percentages are of those energies' mean size.", "method": "Plane-wave PAW DFT. rev-vdW-DF2 made the structures and vibrations, from starts that learned potentials proposed, and r²SCAN+rVV10, optB88-vdW and RPBE are single points on those structures. optB88-vdW is close kin to rev-vdW-DF2, so their agreement shows little, and RPBE has no dispersion, so it binds large fragments too weakly. A star marks what is adsorbed. Each fragment is alone in its cell on a clean face, where a film that grows is crowded and rough. Energies are electronic, with no zero-point energy unless they say so. The slab is Al66Ti18, with its lowest 48 atoms held, in a cell of 1.40 nm² by 27.5 Å, with a dipole correction. Its k-mesh is 2×2 shifted for structures and 3×3 shifted for energies, which are extrapolated from a Gaussian smearing of 0.2 eV. Each energy had a search for lower electronic states. rev-vdW-DF2's also tested for a magnet, and the other methods have spin only where it found one. Free molecules and solids were relaxed in rev-vdW-DF2 too, in cells and meshes of their own, and each method has one cutoff for them and the slab. Atoms count as bonded within 1.22 times the sum of their covalent radii plus 0.1 Å, and hollows of different stacking aren't told apart. Wavenumbers are with the slab held still, so by the reduced mass the stretch of a bond to one of its atoms is too low, by up to about half where that atom is much the lighter.", "search": "The learned potential PET-MAD relaxed 112 starts, which were made by docking it at random sites. It then tried 96 changes to the lowest. Another learned potential relaxed 144 more starts. DFT relaxed 4 of the proposed structures.", "known_errors": ["Against 9 binding energies of H, O and small molecules on Ru, Rh and Ir, derived from measurements, the mean absolute error was 0.33 eV (29% of the mean size) in rev-vdW-DF2, 0.49 (43%) in r²SCAN+rVV10, 0.33 (29%) in optB88-vdW and 0.29 (25%) in RPBE. In rev-vdW-DF2, all of them were too strong. RPBE's error is mostly that of NH₃ and two alkanes, which it binds too weakly or not at all. In rev-vdW-DF2, 7 differences between them of over 0.2 eV (0.61 on average) were 25% off, and 100% had the right sign. So rev-vdW-DF2 missed our pass mark (0.2 eV and 25%, with differences under 50% off and 85% right in sign). Trends between faces are barely tested. No measured case had a halogen, a precursor or a large ligand, or was on Mo or a compound.", "In all 26 whole reactions that were checked against tabulated enthalpies (of metal halides, carbonyls and RuO₄), all four methods put the way from the gaseous precursor to the film too far uphill, by a mean 1.6 to 1.9 eV a molecule (47% to 57% of the mean size). Their spread doesn't show this error, and how it's shared among the steps is unknown.", "A random 75 early fragments were searched again, about three times as hard and from another seed. In rev-vdW-DF2 that found a state over 0.1 eV lower (3% of a mean formation energy) in 6 of them, by at most 0.8 eV. The larger ones among them had had about 50 to 65 starts on PET-MAD, where later ones have 112."], "first_starts_that_became_something_else_on_PET-MAD": {"AlCl3* + Cl*": 38, "AlCl2* + 2 Cl*": 12}, "formation_energy_eV": {"reaction": "Al(solid) + 4 HCl(g) → AlCl4* + 2 H2(g)", "rev-vdW-DF2": -6.17, "r²SCAN+rVV10": -6.38, "optB88-vdW": -6.49, "RPBE": -4.75, "range": "1.74 eV, 29% of their mean size (0.32 eV without RPBE)", "signs": "agree"}, "in_rev-vdW-DF2": {"bonded": "Al to 4 Al and 1 Ti; Cl to 1 Al (×4)", "bonds_to_the_slab_Å": {"Al1–Ti(s)": [2.76], "Al1–Al(s)": [2.92, 2.92, 2.92, 2.92], "Cl2–Al(s)": [2.35], "Cl3–Al(s)": [2.35], "Cl4–Al(s)": [2.35], "Cl5–Al(s)": [2.35]}, "own_bonds_Å": {"Al1–Cl2": 2.45, "Al1–Cl3": 2.44, "Al1–Cl4": 2.45, "Al1–Cl5": 2.44}, "bader_charge_e": -2.08, "bader_charges_e": {"Al1": 1.32, "Cl2": -0.85, "Cl3": -0.85, "Cl4": -0.85, "Cl5": -0.85}, "work_function_eV": {"clean": 4.3, "with_it": 4.8}, "d_band_centre_of_the_bonded_atoms_when_clean_eV": 1.23, "largest_move_of_a_slab_atom_Å": 0.1, "poses_and_their_eV_above_it_on_the_structures_mesh": [["Al to 4 Al and 1 Ti; Cl to 1 Al (×4)", 0.0], ["Cl to 1 Al (×2)", 0.4]], "structure_Å": "Al1 0.00 0.00 1.50; Cl2 1.59 1.64 2.37; Cl3 -1.59 1.64 2.37; Cl4 -1.59 -1.64 2.37; Cl5 1.59 -1.64 2.38; Ti(s) 0.00 0.00 -1.26; Al(s) -1.40 -2.14 0.09; Al(s) 1.40 2.14 0.09; Al(s) 1.40 -2.14 0.08; Al(s) -1.40 2.14 0.08"}, "doubts": ["Some of these results are doubtful; see the notes after them."], "notes_on_the_results": {"doubts": ["In DFT 1 of its 4 starts didn't stay whole, and the lowest of those became AlCl3* + Cl*, so this minimum may be a high and short-lived one, whose energy is no guide to how strongly the face binds it."]}, "run_times": ["a search for a fragment's poses with the learned potential PET-MAD (89 atoms): 402 s on 16 vCPUs (AMD EPYC).", "relaxations with a learned potential, and not DFT (89 atoms): 18 s on one shared H100.", "rev-vdW-DF2 relaxation of a slab, 5 runs (84 to 89 atoms): 22 to 202 s each on 16 vCPUs (AMD EPYC, Intel Xeon).", "rev-vdW-DF2 single point on a slab, with a search for lower electronic states, 3 runs (84 to 89 atoms): 15 to 256 s each on 16 vCPUs (AMD EPYC, Intel Xeon).", "r²SCAN+rVV10 single point on a slab, with a search for lower electronic states, 2 runs (84 to 89 atoms): 85 to 102 s each on 16 vCPUs (AMD EPYC).", "optB88-vdW single point on a slab, with a search for lower electronic states, 2 runs (84 to 89 atoms): 29 to 106 s each on 16 vCPUs (AMD EPYC, Intel Xeon).", "RPBE single point on a slab, with a search for lower electronic states, 2 runs (84 to 89 atoms): 21 to 103 s each on 16 vCPUs (AMD EPYC, Intel Xeon).", "rev-vdW-DF2 force constants of an adsorbate by finite differences in the DFT code (89 atoms): 323 s on 16 vCPUs (AMD EPYC)."]}